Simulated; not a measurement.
{"material": "amorphous AlN", "defect": "Zn in place of Al", "method": "These results are calculated by density functional theory, in the hybrid HSE06 unless a key names another functional. The film is modelled by 6 periodic cells, with no surface, which were chosen from 12 for a low energy and a wide gap. First the learned potential PET-MAD-S 1.6 quenched them from the melt at about 100 K/ps, with springs to keep hot anions from pairing. r²SCAN then aged each by keeping whichever of over 100 local disturbances lowered it, and r²SCAN+rVV10 relaxed it to zero stress. Plain r²SCAN then relaxed its atoms once more. Each site is a random Al atom of a cell. The film only relaxes about the defect, and isn't melted or annealed with it, so an impurity that was there during growth may be bonded otherwise. Our plane-wave PAW DFT code relaxed each charge at fixed volume and spin, first in r²SCAN (500 eV) from distorted starts and from the neighbouring charges' structures, and then in HSE06 (450 eV) from the best of those, at the k-point (¼, ¼, ¼), with Γ too for the band edges. Spin–orbit coupling and zero-point motion are left out. Charged cells have Kumagai and Oba's correction, and vertical levels that of Gake et al., both in our own code, with the film's dielectric constants from perturbation theory in r²SCAN, at Γ in one to three of its cells.", "known_error": "In our tests, mostly on vacancies, H and main-group guests in oxides and nitrides, a site's thermodynamic level in HSE06 moved by 0.05 eV in VASP at the same structures (root mean square), by 0.2 in a cell four times as large, and by 0.2 with 60% more starts, which moved a mean of six sites by 0.1. Most hardly moved, and a few by 1 eV or more. Those starts moved HSE06's vertical levels by 0.4 eV, and formation energies in both HSE06 and r²SCAN by 0.2, apart from two sites in Si₃N₄. Where we compared them, HSE06's gaps of such cells lay from about 1.5 eV under measured ones (SiO₂ and AlN) to about 1 over (Nb₂O₅), so whether a level near an edge is in a real film's gap isn't settled.", "check_against_measurements": "We found no measured level of an identified defect in an amorphous nitride. In HSE06, eleven vertical levels in amorphous oxides were 0.9 eV from measured absorption, photoemission and detrapping energies (root mean square), which misses our bar of 0.6, though an absorption also has the attraction that these leave out. The error in a change was 1.2 eV, against 2.1 for predicting none. HSE06's thermodynamic levels in two silicate glasses failed against redox potentials in melts: under 80% of pairs were in order, and changes were worse than predicting none. A melt compensates each charge and these cells don't, and the errors follow the defect's charge, by about 1 eV for each unit.", "definitions": "A level is the Fermi level at which two relaxed charges are equal in energy, whatever barrier lies between them. A vertical level keeps the atoms of its first charge, and has no attraction between electron and hole. Each method's edges are its own highest filled and lowest empty levels of the same cell with nothing added. They can be tail states, and they and the film's own traps can lie on the miscoordinated atoms that a fast quench leaves. U is the level at which a charge gains an electron less that at which it loses one. It is given only at sites where every carrier is on or beside the defect, and the spin on the Zn changes in both steps with no bond between anions made or broken, so its mean needn't be the difference of the mean levels. A carrier counts as spread if under about half of it lies in a sphere of 15 atoms' volume. So small a cell can't hold a shallow, hydrogen-like state. A state with no unpaired electron is spin-restricted. Each method has its own state of each charge, which is the lowest that it found, except that one with a spread carrier has to be 0.7 eV lower to count, and one with a carrier trapped elsewhere 0.5 eV. Charges that weren't tried can be lower, as the film itself can trap further carriers. A bond is any contact within 0.45 Å of the covalent radii's sum that no third atom bridges at over 80°. Formation energies have the Fermi level at the method's own valence edge, and exchange atoms with hcp Zn and fcc Al. They leave out what the glass itself gained, where undoing the defect shows a gain. If the Zn held all the change, its formal valence would be the charge plus 3. An atom's spin or share is that in its Voronoi cell.", "charges_tried": ["0", "−1"], "site": "6 of 6", "place_angstrom": [6.92, 2.48, 2.46], "bonds_of_the_Al_that_was_there_in_r2scan": "N at 1.88, N at 1.91, N at 1.92, N at 1.93 Å", "the_host_cells_atoms_by_number_of_bonds_in_r2scan": {"Al": {"4": 51, "5": 3}, "N": {"3": 1, "4": 49, "5": 4}}, "structure_before_relaxing_made_from_the_r2scan_host": {"lattice_angstrom": [[10.345, -0.01, -0.03], [-0.01, 10.449, 0.136], [-0.03, 0.136, 10.866]], "positions_angstrom": {"Al1": [2.64, 5.75, 8.43], "Al2": [3.62, 6.28, 2.15], "Al3": [2.04, 7.48, 6.22], "Al4": [5.3, 8.12, 1.53], "Al5": [7.94, 7.96, 10.66], "Al6": [5.84, 3.14, 5.08], "Al7": [7.65, 4.36, 9.12], "Al8": [6.53, 1.86, 7.75], "Al9": [9.34, 6.82, 5.36], "Al10": [10.36, 9.59, 3.05], "Al11": [4.44, 0.67, 1.73], "Al12": [5.62, 0.11, 3.79], "Al13": [2.45, 4.37, 10.92], "Al14": [2.85, 9.92, 7.93], "Al15": [1.67, 7.42, 3.79], "Al16": [7.8, 7.5, 7.73], "Al17": [8.33, 1.03, 4.96], "Al18": [0.64, 2.03, 5.98], "Al19": [1.8, 2.66, 8.92], "Al20": [5.23, 5.73, 10.55], "Al21": [6.14, 2.59, 10.86], "Al22": [9.36, 6.73, 2.47], "Al23": [0.4, 8.05, 8.86], "Al24": [0.54, 1.56, 3.34], "Al25": [3.15, 2.39, 3.88], "Al26": [5.68, 9.65, 6.61], "Al27": [4.69, 4.04, 8.49], "Al28": [10.06, 10.11, 10.99], "Al29": [8.53, 9.84, 7.49], "Al30": [0.27, 9.4, 5.95], "Al31": [2.78, 9.32, 10.89], "Al32": [9.11, 4.09, 4.35], "Al33": [3.48, 5.15, 5.01], "Al34": [10.17, 5.59, 10.41], "Al35": [7.68, 0.61, 10.3], "Al36": [5.56, 6.44, 7.21], "Al37": [9.65, 2.34, 0.02], "Al38": [3.6, 1.76, 6.74], "Al39": [4.8, 7.65, 4.52], "Al40": [7.97, 4.5, 6.61], "Al41": [4.19, 0.7, 9.64], "Al42": [6.62, 5.7, 3.8], "Al43": [1.18, 4.6, 2.5], "Al44": [5.08, 8.02, 9.23], "Al45": [2.92, 10.09, 4.82], "Al46": [0.63, 4.9, 7.14], "Al47": [1.4, 7.38, 0.96], "Al48": [4.95, 3.97, 2.18], "Al49": [7.71, 8.61, 4.57], "Al50": [1.81, 1.55, 1.06], "Al51": [8.36, 4.76, 1.29], "Al52": [7.67, 10.29, 2.05], "Al53": [9.46, 1.95, 8.0], "N54": [5.98, 4.13, 9.87], "N55": [0.46, 7.91, 2.46], "N56": [3.27, 7.87, 1.24], "N57": [9.7, 2.33, 4.52], "N58": [6.03, 7.5, 10.78], "N59": [3.22, 0.49, 0.4], "N60": [3.07, 8.22, 4.76], "N61": [5.84, 9.87, 2.08], "N62": [0.7, 6.13, 8.79], "N63": [7.28, 4.28, 4.94], "N64": [0.55, 7.65, 5.19], "N65": [1.05, 10.38, 4.45], "N66": [7.84, 1.72, 0.98], "N67": [8.13, 6.94, 3.87], "N68": [2.37, 2.3, 5.52], "N69": [3.87, 0.68, 3.49], "N70": [0.99, 8.83, 10.5], "N71": [4.44, 6.21, 8.76], "N72": [2.98, 4.07, 9.14], "N73": [9.6, 5.1, 5.93], "N74": [1.31, 5.5, 0.75], "N75": [8.6, 8.37, 6.25], "N76": [0.31, 0.53, 1.61], "N77": [4.03, 4.94, 0.94], "N78": [1.45, 8.81, 7.45], "N79": [6.04, 1.22, 9.56], "N80": [8.82, 8.44, 8.93], "N81": [5.07, 6.1, 5.5], "N82": [7.96, 3.04, 7.82], "N83": [8.89, 6.48, 0.65], "N84": [5.23, 2.29, 1.53], "N85": [1.81, 2.74, 2.59], "N86": [3.94, 10.38, 6.47], "N87": [1.17, 2.86, 10.68], "N88": [6.04, 8.19, 7.69], "N89": [8.58, 10.01, 3.69], "N90": [6.69, 1.64, 4.13], "N91": [2.9, 1.29, 8.42], "N92": [3.86, 9.33, 9.39], "N93": [2.34, 5.64, 6.58], "N94": [5.27, 6.83, 2.89], "N95": [7.3, 5.74, 7.82], "N96": [5.13, 2.9, 6.97], "N97": [8.31, 9.46, 0.56], "N98": [9.69, 4.82, 2.73], "N99": [4.41, 3.75, 4.01], "N100": [9.81, 0.56, 6.61], "N101": [7.1, 0.41, 6.77], "N102": [9.38, 1.06, 9.64], "N103": [6.82, 4.38, 2.23], "N104": [5.96, 9.05, 4.88], "N105": [8.92, 4.17, 10.49], "N106": [0.53, 3.06, 7.61], "N107": [2.39, 5.72, 3.46], "Zn108": [6.92, 2.48, 2.46]}}, "gap_in_hse06_ev": 3.47, "gap_in_r2scan_ev": 2.75, "levels": [{"charges": "0/−1", "above_valence_edge_in_hse06_ev": 0.49, "below_conduction_edge_in_hse06_ev": 2.98, "above_valence_edge_in_r2scan_ev": 0.07, "notes_on_hse06": ["Here the spin changes on the atoms beside the Zn, and hardly on the Zn itself."]}], "vertical_levels": [{"from_charge": "0", "to_charge": "−1", "above_valence_edge_in_hse06_ev": 1.48, "below_conduction_edge_in_hse06_ev": 1.99}], "states_in_hse06": [{"charge": "0", "unpaired_electrons": 1, "carriers": "on or beside the defect", "lowest_of_the_charges_tried_at_fermi_levels": "below 0.49 eV", "formation_energy_in_r2scan_ev": 3.48, "bonds_of_the_added_Zn": "N at 1.97, N at 2.02, N at 2.04 Å", "atoms_with_most_spin": [{"atom": "N84", "spin": 0.74, "from_the_added_atom_angstrom": 2.5, "bonds": "Al at 1.83, Al at 1.86, Al at 1.86 Å"}], "other_minima": [{"uncorrected_energy_over_this_in_hse06_ev": -0.26, "unpaired_electrons": 1, "carriers": "some trapped elsewhere in the film"}, {"uncorrected_energy_over_this_in_hse06_ev": 0.08, "unpaired_electrons": 1}, {"uncorrected_energy_over_this_in_hse06_ev": 0.2, "unpaired_electrons": 1}], "unpaired_electrons_tried_in_either_method": [1], "starts": {"HSE06": 4, "r²SCAN": 12}, "largest_force_ev_per_angstrom": 0.017, "relaxed_positions_of_atoms_that_moved_over_0.15_angstrom": {"N84": [5.08, 2.29, 1.41], "N90": [6.66, 1.6, 4.28], "Zn108": [7.25, 2.57, 2.68]}}, {"charge": "−1", "unpaired_electrons": 0, "lowest_of_the_charges_tried_at_fermi_levels": "above 0.49 eV", "formation_energy_in_r2scan_ev": 3.56, "correction_included_in_hse06_ev": 0.11, "bonds_of_the_added_Zn": "N at 1.98, N at 2.04, N at 2.14, N at 2.28 Å", "unpaired_electrons_tried_in_either_method": [0], "starts": {"HSE06": 1, "r²SCAN": 8}, "largest_force_ev_per_angstrom": 0.019, "relaxed_positions_of_atoms_that_moved_over_0.15_angstrom": {"Al20": [5.7, 5.58, 11.23], "Al27": [4.74, 4.24, 8.63], "Al44": [5.05, 7.84, 9.26], "N71": [4.4, 6.19, 8.55], "N90": [6.67, 1.61, 4.32], "N103": [6.7, 4.67, 1.98]}}]}